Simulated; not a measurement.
{"formula": "La4N2Se2S", "space_group": "C2/m", "property": "relaxed structure and formation energy", "method": {"name": "r²SCAN", "program": "dft", "known_error": "On compounds other than oxides and halides in our tests, it missed measured formation enthalpies by 0.06 eV per atom and volumes by 1.6% on average. Its competing phases and elements may have used any of our builds. Put on one zero, their energies agreed within 0.13 meV per atom in nine of ten, but about one magnetic run in fifty ended in another state."}, "notes": ["A learned potential took the relaxation's first steps, and DFT finished it. No distortion of lower symmetry was looked for, except any that an order of spins or orbitals brings, so the crystal may be unstable against one.", "The hull is built from a list of measured and predicted phases of these elements, in the same method. Most of those were relaxed by a learned potential and then loosely by DFT, which in a few left the potential's cell as it was.", "A label such as La1 counts that element's sites, in the structure's order.", "Our list of phases has no other structure of this formula, so none was compared.", "The gap in r²SCAN is typically 20 to 30% too narrow, by our tests."], "values": {"formation_energy_eV_per_atom": -2.142, "energy_above_hull_meV_per_atom": 21, "cohesive_energy_eV_per_atom": 5.84, "band_gap_eV": 1.19, "gap_is_direct": true, "least_direct_gap_eV": 1.19, "density_g_per_cm3": 5.79, "volume_Å3_per_atom": 24.66, "magnetic_order": "none", "dimensions_of_bonding": 3, "is_polar": false, "nearest_neighbours_Å": {"La–N": 2.2, "La–S": 2.91, "La–Se": 3.22}, "neighbours": {"La1": "3 N (1 at 2.42 and 2 at 2.43 Å), 1 S at 3.12 Å and 3 Se (2 at 3.37 and 1 at 3.42 Å)", "La2": "1 N at 2.20 Å, 2 S at 2.91 Å, 4 Se (2 at 3.22 and 2 at 3.42 Å) and 1 La at 3.59 Å", "N": "4 La (1 at 2.20, 1 at 2.42 and 2 at 2.43 Å)", "Se": "7 La (2 at 3.22, 2 at 3.37 and 3 at 3.42 Å)", "S": "6 La (4 at 2.91 and 2 at 3.12 Å)"}, "lowest_mixture_of_other_formulas": [{"formula": "La4N2Se3", "space_group": "C2/c", "share_of_atoms": 0.667, "formation_energy_eV_per_atom": -2.14, "structure_is_from": "the Materials Project"}, {"formula": "La4N2S3", "space_group": "Pnnm", "share_of_atoms": 0.333, "formation_energy_eV_per_atom": -2.21, "structure_is_from": "the Materials Project"}], "energy_above_that_mixture_meV_per_atom": 21}, "structure": {"cell": {"a": 15.572, "b": 4.08, "c": 7.435, "beta": 109.98}, "sites": [["La", "4i", 0.2131, 0, 0.1705], ["La", "4i", 0.4632, 0, 0.2432], ["N", "4i", 0.3277, 0, 0.0183], ["Se", "4i", 0.1275, 0, 0.5377], ["S", "2a", 0, 0, 0]], "relaxed_in": "r²SCAN", "before_relaxation": {"source": "a calculated one from the Alexandria database", "space_group": "C2/m", "cell": {"a": 15.579, "b": 4.078, "c": 7.476, "beta": 110.42}, "sites": [["La", "4i", 0.2138, 0, 0.1695], ["La", "4i", 0.4647, 0, 0.2432], ["N", "4i", 0.3275, 0, 0.0189], ["Se", "4i", 0.1265, 0, 0.5374], ["S", "2a", 0, 0, 0]]}}, "notes_on_the_results": {"notes": ["Through its 3 N, 3 Se and 1 S, La1 shares a face with 1 La, edges with 11 La, and corners with 7 La. Through its 1 N, 4 Se and 2 S, La2 shares faces with 4 La, edges with 8 La, and corners with 8 La.", "The formation energy is relative to double hcp La, N₂ molecules, trigonal Se and orthorhombic S₈.", "No moments survive from a start with parallel spins.", "The band gap is direct, at Γ."]}, "run_times": {"relaxation_and_ground_state": ["The learned potential PET-MAD, first guess at the structure, which DFT may not use (9 atoms): 11 s on 4 vCPUs (AMD EPYC).", "r²SCAN single point, 2 runs (9 atoms): 14 s (48 k-points, spin-polarised) and 22 s (200 k-points) on 4 vCPUs (AMD EPYC).", "r²SCAN relaxation (9 atoms, 48 k-points, 6 steps): 15 s on 4 vCPUs (AMD EPYC).", "r²SCAN single point with band energies, 2 runs (9 atoms, 48 k-points): 10 s (bands at 5 k-points) and 22 s (bands at 88 k-points) on 4 vCPUs (AMD EPYC).", "Together these used 6.3 vCPU-minutes."]}}